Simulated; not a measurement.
{"formula": "C14H21NO4", "space_group": "P-1", "property": "band gap", "method": {"name": "HSE06, without phonons or spin–orbit coupling, but for the values that name the coupling", "program": "dft", "known_error": ""}, "notes": ["HSE06's band edges were sought on its k-mesh, at points where the ground state's bands lie at or near their edges, and where its own levels pointed to a narrower gap. So a place that symmetry doesn't fix is usually taken from those bands, and is only rough.", "Coordinates of k are in the reciprocal axes of the conventional cell."], "values": {"band_gap_eV": 3.59, "gap_type": "indirect", "valence_top_at": "zone-boundary point k = (0, 0.5, 0)", "conduction_bottom_at": "zone-boundary point k = (0.5, 0.5, 0)", "least_direct_gap_eV": 3.63, "least_direct_gap_at": "near k = (0.15, 0.3, 0.04)", "band_gap_with_spin_orbit_eV": 3.59}, "structure": {"cell": {"a": 8.382, "b": 9.29, "c": 9.518, "alpha": 74.2, "beta": 69.21, "gamma": 83.54}, "sites": [["C", "2i", 0.018, 0.4174, 0.3338], ["C", "2i", 0.0162, 0.9409, 0.3182], ["C", "2i", 0.0775, 0.6702, 0.234], ["C", "2i", 0.0565, 0.2367, 0.792], ["C", "2i", 0.0892, 0.0972, 0.7524], ["C", "2i", 0.0953, 0.2994, 1.0026], ["C", "2i", 0.1523, 0.85, 0.3413], ["C", "2i", 0.1859, 0.7151, 0.2973], ["C", "2i", 0.2276, 0.0078, 0.7887], ["C", "2i", 0.4118, 0.6408, 0.8455], ["C", "2i", 0.4334, 0.6661, 0.3685], ["C", "2i", 0.4042, 0.1645, 0.3753], ["C", "2i", 0.4498, 0.8071, 0.7803], ["C", "2i", 0.4922, 0.8669, 0.8964], ["H", "2i", -0.0265, 0.3601, 0.0232], ["H", "2i", 0.011, 0.9562, 0.645], ["H", "2i", 0.0293, 0.3156, 0.2951], ["H", "2i", 0.0779, 0.4011, 0.4221], ["H", "2i", 0.0785, 0.1882, 0.0828], ["H", "2i", 0.1173, 0.5542, 0.6186], ["H", "2i", 0.1866, 0.3626, 0.0184], ["H", "2i", 0.2278, 0.8819, 0.3992], ["H", "2i", 0.2856, 0.0453, 0.8565], ["H", "2i", 0.3219, 0.618, 0.9642], ["H", "2i", 0.2862, 0.2123, 0.3568], ["H", "2i", 0.372, 0.6823, 0.4855], ["H", "2i", 0.3585, 0.6016, 0.7737], ["H", "2i", 0.386, 0.0449, 0.4294], ["H", "2i", 0.3837, 0.859, 1.0039], ["H", "2i", 0.4039, 0.2021, 0.075], ["H", "2i", 0.4285, 0.2169, 0.4551], ["H", "2i", 0.4928, 0.7703, 0.2899], ["H", "2i", 0.4636, 0.0181, 0.1506], ["H", "2i", 0.5303, 0.5787, 0.8456], ["H", "2i", 0.5314, 0.5787, 0.366], ["O", "2i", 0.1015, 0.5334, 0.2005], ["O", "2i", 0.1662, 0.2856, 0.8454], ["O", "2i", 0.2411, 0.8288, 0.6606], ["O", "2i", 0.3141, 0.6184, 0.315], ["N", "2i", 0.2935, 0.8857, 0.7448]], "relaxed_in": "r²SCAN+rVV10", "starting_structure": "a measured one from the Crystallography Open Database"}, "ground_state": {"method": "r²SCAN+rVV10", "program": "dft", "energy_above_hull_meV_per_atom": 236, "band_gap_eV": 2.84, "magnetic_order": "none"}, "notes_on_the_results": {"notes": ["Spin–orbit coupling doesn't change the gap in r²SCAN on this structure, and so is taken not to change HSE06's.", "The remaining notes are on the crystal's structure and ground state.", "Its volume ends 9% smaller than in the measured structure from which it began. The calculation leaves out thermal and zero-point expansion."]}, "run_times": {"this_property": ["HSE06 single point with band energies (80 atoms, 18 k-points, bands at 8 k-points): 47 s on 32 vCPUs (Intel Xeon).", "r²SCAN single point, 2 runs (80 atoms): 6 s (18 k-points) and 19 s (64 k-points) on 16 vCPUs (AMD EPYC).", "r²SCAN single point with band energies, 3 runs (80 atoms, 18 k-points): from 15 s (bands at 15 k-points) to 38 s (bands at 68 k-points) on 16 vCPUs, summing to 89 s.", "r²SCAN+SOC single point with band energies (80 atoms, 18 k-points, with a search for the band edges over many further k-points): 27 s on 16 vCPUs (AMD EPYC).", "Together these used 63 vCPU-minutes.", "Of these, the runs added for a study of the band edges with spin–orbit coupling (methods run: r²SCAN, r²SCAN+SOC) used 38 vCPU-minutes.", "A calculation may also rest on runs that weren't added for it."]}}